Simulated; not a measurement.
{"formula": "Ca6Mg5Sn", "space_group": "Cmmm", "property": "Mössbauer parameters", "of": {"nucleus": "119Sn"}, "method": {"name": "r²SCAN", "program": "dft", "known_error": "In our tests its isomer shifts missed 27 measured ones by 0.12 mm/s on average, and its splittings were typically a quarter off, and too large for tin(II)."}, "notes": ["The parameters are for atoms at rest. Velocities are for the γ ray of 23.87 keV. The splitting has the sign of eQVzz, for the excited level's tabulated quadrupole moment Q of −132 mb (Stone, IAEA, INDC(NDS)-0833, 2021).", "The isomer shift is against CaSnO₃ or SnO₂, from the density at the nucleus by a straight line that is fitted to the measured shifts of 27 sites. How well it ranks similar crystals hasn't been tested.", "Spin–orbit coupling is left out, which can move the gradients at and beside Sn. In our tests it moved some heavy elements' by next to nothing, and Bi's in Bi₂Se₃ by over half."], "structure": {"cell": {"a": 5.556, "b": 16.778, "c": 7.81}, "sites": [["Ca", "4k", 0, 0, 0.2582], ["Ca", "8n", 0, 0.3379, 0.2525], ["Mg", "2b", 0.5, 0, 0], ["Mg", "4i", 0, 0.1676, 0], ["Mg", "4j", 0, 0.1757, 0.5], ["Sn", "2c", 0.5, 0, 0.5]], "relaxed_in": "r²SCAN", "starting_structure": "a calculated one from the Alexandria database"}, "values": {"sites": {"Sn": {"isomer_shift_mm_per_s": 2.02, "quadrupole_splitting_mm_per_s": 0.22, "Vzz_1e21_V_per_m2": -2.64, "asymmetry": 0.09, "Vzz_axis": "along c"}}}, "ground_state": {"method": "r²SCAN", "program": "dft", "energy_above_hull_meV_per_atom": 58, "magnetic_order": "none"}, "notes_on_the_results": {"notes": ["By Löwdin's projections, Sn's valence shell holds 1.54 s and 3.70 p electrons, of which the p orbital along the axis of Vzz holds 1.25 electrons, and the two across it 1.23 each on average. These counts move charge from anions to cations, so they compare only between sites with like neighbours, and to about 0.03 electron. In our tests an imbalance of under 0.2 electron followed the gradient poorly. In a few test crystals an s electron was worth about +3.6 mm/s of shift, and a p electron −0.4."]}, "run_times": {"this_property": ["r²SCAN single point with electric field gradients, 2 runs (12 atoms): 14 s (270 k-points) and 15 s (540 k-points) on 16 vCPUs.", "r²SCAN single point (12 atoms, 300 k-points): 17 s on 16 vCPUs (Intel Xeon).", "Together these used 12 vCPU-minutes."]}}